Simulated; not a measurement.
{"step": "CH3CCHC(CH3)O* → CH3C(O)CHCCH2* + H*", "face": "RuAl(110)", "about": "Part of a network of reactions for the thermal atomic layer deposition of RuAl on itself. The slab was cut from the crystal at rev-vdW-DF2's lattice (a = 2.993 Å), and is 6.3 Å thick, with its lowest 50% of atoms held and Al and Ru outermost. In rev-vdW-DF2 its surface energy is 42% above that of the lowest face that was tried, (100), at chemical potentials midway between those of the film's equilibria with its two neighbouring solids. In rev-vdW-DF2's tests of this slab with Cl, CO and an adatom, a finer k-mesh than the energies' moved an energy of adsorption by up to 0.007 eV (0.4%), a wider cell (where the site was the same) by 0.01 eV (0.6%), and more held layers by 0.05 eV (2.7%), where the percentages are of those energies' mean size. The clean slab has no moment in rev-vdW-DF2, but r²SCAN+rVV10 has a magnetic state that is 1 meV an atom lower, which isn't used.", "method": "Plane-wave PAW DFT in our DFT code. rev-vdW-DF2 made the structures and vibrations, from starts that learned potentials proposed, and r²SCAN+rVV10, optB88-vdW and RPBE are single points on those structures. optB88-vdW is close kin to rev-vdW-DF2, so their agreement shows little, and RPBE has no dispersion, so it binds large fragments too weakly. A star marks what is adsorbed. Each fragment is alone in its cell on a clean face, where a film that grows is crowded and rough. Energies are electronic, with no zero-point energy unless they say so. The slab is Al32Ru32, with its lowest 32 atoms held, in a cell of 1.01 nm² by 22.5 Å, with a dipole correction. Its k-mesh is 2×2 shifted for structures and 3×3 for energies, which are extrapolated from a Gaussian smearing of 0.2 eV. Each energy had a search for lower electronic states. rev-vdW-DF2's also tested for a magnet, and the other methods have spin only where it found one. Wavenumbers are with the slab held still, so by the reduced mass the stretch of a bond to one of its atoms is too low, by up to about half where that atom is much the lighter. Reactants and products are each at their lowest found, and apart, from runs that aren't among those timed here. Atoms count as bonded within 1.22 times the sum of their covalent radii plus 0.1 Å, and hollows of different stacking aren't told apart.", "search": "The learned potential PET-MAD began 18 scans and 40 guesses with the bonds half made, and refined the lowest, which it also tried at 24 other places. Another learned potential climbed from 32 copies of the lowest tops. DFT tried 3 of the lowest paths, and a lower one may exist. Moves between sites and conformers are taken to be faster than the step. One calculator jumped between all these structures, which is the likely cause of any warning on its trajectory's energy.", "known_errors": ["Against 15 barriers of small molecules on Ru, Rh, Ir and NiAl, derived from measurements (three are those of functionals that match molecular beams, one of them RPBE), the mean absolute error was 0.41 eV (46% of the mean size) in rev-vdW-DF2, 0.50 (55%) in r²SCAN+rVV10, 0.35 (39%) in optB88-vdW and 0.16 (18%) in RPBE. On average rev-vdW-DF2 put the 7 from the gas 0.56 eV (77%) too low, the 5 splittings on the surface 0.29 eV (31%) too low and the 3 recombinations 0.28 eV (22%) too high. In rev-vdW-DF2, 29 differences between them of over 0.2 eV (0.87 on average) were 58% off, and 86% had the right sign. So rev-vdW-DF2 missed our pass mark (0.2 eV and 25%, with differences under 50% off and 85% right in sign). RPBE met it. Trends between faces are barely tested. No measured case had a halogen, a precursor or a large ligand, or was on Mo or a silicide.", "A random 162 steps were searched again on PET-MAD alone, about three times as hard and from another seed. In rev-vdW-DF2 its top was over 0.1 eV lower (about 14% of a typical barrier) in 24, and that much higher in 11. Only 10 of the lower ones were converged saddles that lead to the products, and those were at most 0.5 eV lower.", "As a test of the program alone, VASP made r²SCAN+rVV10 single points on the same structures for 1099 steps of smaller fragments without spin. Its barriers differed from our DFT code's by a mean 0.004 eV (0.6% of their mean size), and by at most 0.03."], "outcome": "The top is a saddle that was converged on DFT's forces, with a negative curvature along its mode. DFT relaxations from its two sides gave the structures before and after it. Those could stop at 0.05 eV/Å, so either may be a shelf and no true minimum.", "top_above_the_reactants_eV": {"rev-vdW-DF2": 0.28, "r²SCAN+rVV10": 0.26, "optB88-vdW": 0.36, "RPBE": 0.3, "range": "0.10 eV, 33% of their mean size (0.10 eV without RPBE)"}, "reaction_energy_eV": {"rev-vdW-DF2": -0.31, "r²SCAN+rVV10": -0.37, "optB88-vdW": -0.23, "RPBE": -0.27, "range": "0.14 eV, 47% of their mean size (0.14 eV without RPBE)", "signs": "agree"}, "rates": {"about": "By transition-state theory, at kT/h over the highest in free energy of the top and the two sides, with no tunnelling, diffusion or count of equivalent paths. Where two fragments meet, a constant is per site, and is to be multiplied by both coverages. The adsorbate's atoms vibrate harmonically on a rigid slab, with imaginary modes and those under 50 cm⁻¹ raised to that, which understates the entropy of what is loosely bound.", "°C": [200, 300, 400], "forward": {"rev-vdW-DF2_zero_point_change_to_the_top_eV": -0.13, "rev-vdW-DF2_prefactor_over_the_top_at_300_°C_per_s": "3.8e+12", "log10_rate_constant_per_s": {"rev-vdW-DF2": [10.9, 11.3, 11.5], "r²SCAN+rVV10": [11.1, 11.4, 11.6], "optB88-vdW": [10.0, 10.5, 10.9], "RPBE": [10.8, 11.1, 11.4], "range": [1.1, 0.9, 0.7], "range_without_RPBE": [1.1, 0.9, 0.7]}}, "backward": {"rev-vdW-DF2_zero_point_change_to_the_top_eV": 0.01, "rev-vdW-DF2_prefactor_over_the_top_at_300_°C_per_s": "5.9e+12", "log10_rate_constant_per_s": {"rev-vdW-DF2": [6.3, 7.5, 8.3], "r²SCAN+rVV10": [5.9, 7.1, 8.0], "optB88-vdW": [6.3, 7.5, 8.3], "RPBE": [6.6, 7.7, 8.5], "range": [0.7, 0.6, 0.5], "range_without_RPBE": [0.4, 0.4, 0.3]}}}, "in_rev-vdW-DF2": {"apart": {"CH3CCHC(CH3)O*": "C to 2 Ru; C to 1 Ru (×2); O to 1 Al and 1 Ru", "CH3C(O)CHCCH2*": "C to 1 Ru (×2); C to 2 Ru; O to 1 Al and 1 Ru", "H*": "H to 2 Ru"}, "along_the_path": {"before": {"eV_against_the_top_on_the_structures_mesh": -0.23, "parting_C1–H2_Å": 1.12, "bonded": "C to 2 Ru; C to 1 Ru; O to 1 Al and 1 Ru"}, "top": {"eV_against_the_top_on_the_structures_mesh": 0.0, "parting_C1–H2_Å": 1.56, "bonded": "C to 1 Ru (×2); H to 1 Ru; C to 2 Ru; O to 1 Al and 1 Ru"}, "after": {"eV_against_the_top_on_the_structures_mesh": -0.6, "parting_C1–H2_Å": 2.74, "bonded": "C to 1 Ru (×2); H to 1 Al and 2 Ru; C to 2 Ru; O to 1 Al and 1 Ru"}}, "at_the_top": {"bonds_to_the_slab_Å": {"C1–Ru(s)": [2.25], "H2–Ru(s)": [1.69], "C5–Ru(s)": [2.05, 2.1], "C6–Ru(s)": [2.35], "O13–Al(s)": [1.9], "O13–Ru(s)": [2.33]}, "own_bonds_Å": {"C1–C5": 1.45, "C5–C6": 1.45, "C6–C8": 1.4, "C8–C9": 1.49, "C8–O13": 1.32}, "bader_charge_e": -1.11, "bader_charges_e": {"C1": -0.1, "C5": -0.36, "C6": -0.08, "C8": 0.61, "C9": 0.01, "O13": -1.3}, "work_function_eV": {"clean": 4.91, "with_it": 3.99}, "d_band_centre_of_the_bonded_atoms_when_clean_eV": -0.83, "largest_move_of_a_slab_atom_Å": 0.25, "wavenumbers_cm-1": "891i 72 105 131 170 197 212 254 294 356 424 449 496 506 553 625 823 861 888 963 996 1005 1032 1054 1185 1261 1328 1349 1403 1410 1422 1472 1741 2906 2921 2967 3004 3034 3045", "structure_Å": "C1 0.00 0.00 2.25; H2 0.93 0.98 1.48; H3 -0.89 0.64 2.30; H4 0.59 0.05 3.18; C5 -0.06 -1.32 1.65; C6 -0.09 -2.58 2.37; H7 -0.86 -2.66 3.15; C8 0.89 -3.57 2.39; C9 0.84 -4.74 3.31; H10 0.92 -5.68 2.73; H11 1.71 -4.71 3.99; H12 -0.09 -4.76 3.90; O13 1.96 -3.49 1.62; Ru(s) 0.93 -0.14 0.21; Ru(s) -0.90 -2.46 0.17; Al(s) 1.83 -2.53 -0.01; Ru(s) 2.67 -5.00 -0.01"}}, "run_times": ["a search for a fragment's poses with the learned potential PET-MAD (77 atoms): 575 s on 16 vCPUs (Intel Xeon).", "a search for a step's saddles with the learned potential PET-MAD (77 atoms): 786 s on 16 vCPUs (AMD EPYC).", "rev-vdW-DF2 search for a saddle and its ends in our DFT code, with the learned potential PET-MAD choosing the steps (77 atoms): 1,331 s on 16 vCPUs (Intel Xeon).", "rev-vdW-DF2 relaxation of a slab in our DFT code (64 atoms): 22 s on 16 vCPUs (AMD EPYC).", "rev-vdW-DF2 single point on a slab in our DFT code, with a search for lower electronic states, 3 runs (64 to 77 atoms): 40 to 566 s each on 16 vCPUs (AMD EPYC, Intel Xeon).", "r²SCAN+rVV10 single point on a slab in our DFT code, with a search for lower electronic states, 2 runs (64 to 77 atoms): 60 to 450 s each on 16 vCPUs (AMD EPYC, Intel Xeon).", "optB88-vdW single point on a slab in our DFT code, with a search for lower electronic states, 2 runs (64 to 77 atoms): 34 to 61 s each on 16 vCPUs (AMD EPYC, Intel Xeon).", "RPBE single point on a slab in our DFT code, with a search for lower electronic states, 2 runs (64 to 77 atoms): 22 to 30 s each on 16 vCPUs (Intel Xeon).", "searches for saddles and their ends with a learned potential, and not DFT (77 atoms): 12 s on one shared H100.", "rev-vdW-DF2 force constants of an adsorbate by finite differences in our DFT code, 3 runs (77 atoms): 218 to 250 s each on 16 vCPUs (AMD EPYC)."]}